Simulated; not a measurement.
{"formula": "Sr3Mg3Al8", "space_group": "Immm", "property": "electric field gradients and quadrupole couplings", "method": {"name": "r²SCAN", "program": "dft", "known_error": "In our tests on 74 crystals, 83 quadrupole couplings of various elements lay typically 10% from the measured ones, and within 25% four times in five, though small ones can be far off."}, "notes": ["The gradients are for atoms at rest. Vzz is the tensor's principal value of largest size. A coupling is the size of eQVzz/h, for the isotope's tabulated quadrupole moment Q (Stone, IAEA, INDC(NDS)-0833, 2021). A site's number counts its element's sites in the structure's order."], "caution": "Some of these results are doubtful; see the notes after them.", "values": {"sites": {"Sr1": {"Vzz_1e21_V_per_m2": 1.73, "asymmetry": 0.61, "isotope": "87Sr", "quadrupole_coupling_size_MHz": 12.7, "highest_NQR_line_MHz": 2.06}, "Sr2": {"Vzz_1e21_V_per_m2": -1.94, "asymmetry": 0.39, "isotope": "87Sr", "quadrupole_coupling_size_MHz": 14.3, "highest_NQR_line_MHz": 2.36}, "Mg1": {"Vzz_1e21_V_per_m2": null}, "Mg2": {"Vzz_1e21_V_per_m2": 0.59, "asymmetry": 0.87, "isotope": "25Mg", "quadrupole_coupling_size_MHz": 2.86, "highest_NQR_line_MHz": 0.771}, "Al1": {"Vzz_1e21_V_per_m2": 1.87, "asymmetry": 0.79, "Vzz_axis": "at 83° to its shortest bond (to Al)", "isotope": "27Al", "quadrupole_coupling_size_MHz": 6.63, "highest_NQR_line_MHz": 1.81}, "Al2": {"Vzz_1e21_V_per_m2": 0.67, "asymmetry": 0.91, "Vzz_axis": "towards a neighbouring Al", "isotope": "27Al", "quadrupole_coupling_size_MHz": 2.37, "highest_NQR_line_MHz": 0.637}}}, "structure": {"cell": {"a": 4.572, "b": 10.333, "c": 13.947}, "sites": [["Sr", "2a", 0, 0, 0], ["Sr", "4i", 0, 0, 0.3023], ["Mg", "2d", 0.5, 0, 0.5], ["Mg", "4h", 0, 0.2036, 0.5], ["Al", "8l", 0, 0.2706, 0.1524], ["Al", "8l", 0, 0.3686, 0.3375]], "relaxed_in": "r²SCAN", "starting_structure": "a calculated one from the Alexandria database"}, "ground_state": {"method": "r²SCAN", "program": "dft", "energy_above_hull_meV_per_atom": 12, "magnetic_order": "none"}, "notes_on_the_results": {"notes": ["In 10²¹ V/m², Vzz comes out as +0.14 (asymmetry 0.18) at Mg1. That isn't given as a value, since it changes much with the k-points.", "By Löwdin's projections, Al1's p orbital along the axis of Vzz holds 0.78 electrons, and the two across it 0.83 each on average; Al2's p orbital along the axis of Vzz holds 0.79 electrons, and the two across it 0.80 each on average. These counts move charge from anions to cations, so they compare only between sites with like neighbours, and to about 0.03 electron. In our tests an imbalance of under 0.2 electron followed the gradient poorly.", "At Sr1, Sr2 and Mg2, a coarser mesh of k-points may change the gradient by up to a quarter, or by 0.04 × 10²¹ V/m² where it is small.", "Where the asymmetry is near 1, Vzz's sign and axis say little."]}, "run_times": {"this_property": ["r²SCAN single point with electric field gradients, 2 runs (14 atoms): 8 s (288 k-points) and 12 s (675 k-points) on 16 vCPUs (AMD EPYC).", "r²SCAN single point (14 atoms, 288 k-points): 11 s on 16 vCPUs (AMD EPYC).", "Together these used 8.3 vCPU-minutes."]}}